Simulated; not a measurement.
{"property": "hyperfine couplings of a paramagnetic defect, as ESR and ENDOR would see them", "host": "monoclinic HfO₂", "formula": "HfO2", "defect": "Al on a site of Hf", "symbol": "Al_Hf", "charge": 1, "spin_S": "1", "method": "Every coupling is calculated by DFT, and not measured, in the plane-wave PAW program VASP 6.6.1 (a patched build), with the tensors as in Szász, Hornos, Marsman and Gali (Phys. Rev. B 88, 075202). Each is under its method's name: the screened hybrid HSE06; DD-PBE0, an unscreened hybrid with a share of 1/ε∞ = 0.22 of exact exchange (with ε∞ from r²SCAN in our DFT code); the meta-GGA r²SCAN; or the GGA PBEsol. With less exact exchange a trapped carrier tends to spread further. The cell has 144 sites, on r²SCAN's lattice from our DFT code, with the Γ point alone, a cutoff of 400 eV and the PAW files Al_GW, Hf_sv and O. The starting structure and the spin came from an earlier search over sites, shapes and spins, in r²SCAN and HSE06 in our DFT code. HSE06 relaxed it at that spin, aiming at forces under 0.05 eV/Å. Each method was then made self-consistent at that one structure and spin, from HSE06's orbitals. The contact term includes VASP's perturbative term for the core's polarisation at O, which VASP finds with a GGA's potential in every method. It leaves out the frozen core's polarisation at Al and Hf. No quadrupole coupling is given for Hf, as the field gradient there depends too much on the PAW file or on spin–orbit coupling. No zero-field splitting is given, since this method can't give one for spins on heavier atoms or on separate anions. The calculation is scalar-relativistic, with no spin–orbit coupling, and so has no g shift and no orbital term. It has no vibrations either. Nuclear spins, moments and abundances are from EasySpin's table, after Stone (IAEA INDC(NDS)-0658 and 0650).", "lab_check": "For nuclei other than transition-metal guests' own, the method passed its check against 73 measured couplings of 45 centres: HSE06's median error in a coupling's size was 7%, with 65 within 30%. DD-PBE0's was 7%, r²SCAN's 10% and PBEsol's 19%. HSE06's median error in 16 measured quadrupole couplings' sizes was 8%, and 58 of 71 centres had the point group of their source's model. Signs weren't checked, and many of the measured values were read from abstracts or from others' tables. Another 8 measured centres have no finished calculation.", "known_error": "In tests in HSE06 on a few centres, the largest coupling of the atom with the most spin changed by up to 7% in a cell twice as large (5 centres, in SiC, AlN, Si₃N₄ and HfO₂), by up to 3% with a higher cutoff and finer grids (9 centres), and by under 1% when relaxed further (10). In the first two of those tests, weaker couplings changed by up to 11% and 6%. All of those were at the Γ point. For five more centres in smaller cells of InGaZnO₄, In₂O₃ and ZnO, three of them at a mean-value point, the higher cutoff and finer grids changed none by over 4%. In narrower gaps the spin reaches further, and the errors are larger: for Se⁺ in Si, in PBEsol, 512 sites on a mesh changed the nearest Si's coupling by about 20%, and a weaker one by over a factor of two. Each PAW file was tested on a few small radicals or free ions, against all-electron X2C in PySCF in the same functional, with the coupling's operator by our own code. Each isotope below has VASP's error in a for the worst test with s-like spin, and for the worst with pure p or d spin, whose a comes from polarisation alone, where there was such a test. Those errors are percentages of the all-electron HSE06 value, and a positive one lies on the side away from zero. With p or d spin, much of r²SCAN's and PBEsol's difference from HSE06 in a is this error in the core's treatment, so b and the atoms' spins compare the functionals more fairly. The field gradients weren't tested in that way. Quadrupole couplings of B, Zn, Ga, Ge and In may be somewhat off. Searching 61 defects again, with three times the random moves, found a lower state at 7 of their 183 stable charges (4%).", "definitions": "Couplings are for H = S·A·I, with the state's whole spin S, and include the sign of the isotope's magnetic moment. The isotropic part a is the contact term. The axial part b is half of the dipolar principal value of largest size, so an axial tensor has a + 2b along its axis and a − b across it. At g = 2, 28.0 MHz splits a line by 1 mT. Vzz is the electric field gradient's principal value of largest size, and η is |Vxx − Vyy|/|Vzz|. In the methods other than HSE06, b and Vzz are from the principal values whose axes lie nearest to HSE06's. An atom's spin is the net spin, in electrons, of all the space that is nearer to it than to any other atom, so a vacancy's is shared among its neighbours. The parts by angular momentum are those within its PAW sphere, which misses much of a diffuse orbital and can take in some of a neighbour's. Places are in Å from the defect's middle. They and the axes are in the Cartesian frame of the primitive cell below. A small v is a vacancy.", "notes": ["The search met a lower state, at this charge or another, in which the host had rearranged further or another defect had formed. That state wasn't taken as a start.", "The quadrupole coupling of Al may be somewhat too small, through its PAW file."], "structure_in_HSE06": {"in_words": "One Al lies 0.39 Å from a 7-fold site of Hf, with 6 O at 1.84 to 2.10 Å.", "atoms_as_element_x_y_z_spin": ["Al 0.00 0.00 0.00 -0.01", "O -1.64 -0.85 0.01 0.03", "O -0.71 0.86 -1.56 0.02", "O 1.06 -1.31 -0.92 0.00", "O 0.73 -0.93 1.60 0.08", "O 1.48 1.27 -0.51 0.04", "O -0.98 1.55 1.02 0.90", "O 1.36 1.45 2.15 0.76"]}, "spin_on_all_atoms_by_element": {"HSE06": {"Al": -0.01, "Hf": -0.06, "O": 2.07}, "DD-PBE0": {"Al": -0.01, "Hf": -0.06, "O": 2.07}, "r²SCAN": {"Al": -0.01, "Hf": -0.06, "O": 2.07}, "PBEsol": {"Al": -0.01, "Hf": -0.06, "O": 2.06}}, "isotopes": {"²⁷Al": {"I": "5/2", "γ/2π_MHz/T": 11.103, "Q_barn": 0.1466, "natural_abundance_percent": 100.0, "tests_on_radicals": {"with s-like spin": {"all_electron_a_in_HSE06_MHz": 640, "VASP's_error_percent": {"HSE06": -1, "r²SCAN": -5, "PBEsol": 0}}, "with pure p spin": {"all_electron_a_in_HSE06_MHz": -118, "VASP's_error_percent": {"HSE06": 4, "r²SCAN": 11, "PBEsol": -4}}, "VASP's_error_in_b_in_HSE06_percent": 0}}, "¹⁷O": {"I": "5/2", "γ/2π_MHz/T": -5.774, "Q_barn": -0.0256, "natural_abundance_percent": 0.038, "tests_on_radicals": {"with s-like spin": {"all_electron_a_in_HSE06_MHz": -275, "VASP's_error_percent": {"HSE06": 3, "r²SCAN": 15, "PBEsol": 6}}, "with pure p spin": {"all_electron_a_in_HSE06_MHz": -58.8, "VASP's_error_percent": {"HSE06": 5, "r²SCAN": 69, "PBEsol": 19}}, "VASP's_error_in_b_in_HSE06_percent": 2}}, "¹⁷⁷Hf": {"I": "7/2", "γ/2π_MHz/T": 1.728, "Q_barn": 3.37, "natural_abundance_percent": 18.6, "tests_on_radicals": {"with pure d spin": "none", "with s-like spin": {"all_electron_a_in_HSE06_MHz": 511, "VASP's_error_percent": {"HSE06": 10, "r²SCAN": 10, "PBEsol": 12}}, "VASP's_error_in_b_in_HSE06_percent": -7}}}, "about_the_shells": "No symmetry was imposed on the runs. The approximate point group has those of the crystal's operations that keep the nearby atoms within 0.07 Å (0.2 Å in a flexible network, if its bonds match), and the main spins and their couplings within 15%, in HSE06 or on a mesh if one was run. Spins and tensors are averaged over it, since the supercell and its k-point often have less symmetry than the defect. Where they split like nuclei by more than that, the group found is too low. A shell is the nuclei of one element that lie about as far from the defect's middle and whose principal values match within about 5% of the largest, by symmetry or by chance. Its values are their mean, and its place, neighbours and axis are those of one of them. Only the defect's own atoms, those with the most spin and the most strongly coupled are given, and none that lies nearly as close to the defect's image in the next cell. The values are for one frozen structure, whose spin can be gathered on fewer atoms than ESR finds. A real centre that hops or tunnels between like distortions shows their average, and one on another of the host's sites may differ.", "approximate_point_group": "C1", "shells": [{"nucleus": "²⁷Al", "count": 1, "role": "the defect's own", "place_Å": "0.00 0.00 0.00", "from_the_nearest_atom_with_the_most_spin_Å": 2.1, "neighbours": "6 O at 1.84 to 2.10 Å", "spin_on_each_atom": {"HSE06": -0.01, "DD-PBE0": -0.01, "r²SCAN": -0.01, "PBEsol": -0.008}, "spin_in_its_sphere_in_HSE06": {"s": -0.002, "p": -0.004, "d": -0.002}, "isotropic_a_MHz": {"HSE06": -7.74, "DD-PBE0": -7.58, "r²SCAN": -7.53, "PBEsol": -6.95}, "axial_b_MHz": {"HSE06": 0.41, "DD-PBE0": 0.4, "r²SCAN": 0.32, "PBEsol": 0.23}, "principal_values_in_HSE06_MHz": [-8.43, -7.87, -6.91], "axis_of_b_in_HSE06": "-0.25 0.78 0.58", "quadrupole_coupling_eQVzz/h_MHz": {"HSE06": 6.36, "DD-PBE0": 6.29, "r²SCAN": 5.7, "PBEsol": 5.24}, "η_in_HSE06": 0.38}, {"nucleus": "¹⁷O", "count": 1, "role": "the one with the most spin in HSE06", "place_Å": "-0.98 1.55 1.02", "neighbours": "1 Al at 2.10 Å and 2 Hf at 2.25 to 2.36 Å", "spin_on_each_atom": {"HSE06": 0.898, "DD-PBE0": 0.885, "r²SCAN": 0.814, "PBEsol": 0.66}, "spin_in_its_sphere_in_HSE06": {"s": 0.013, "p": 0.717}, "isotropic_a_MHz": {"HSE06": -27.1, "DD-PBE0": -25.5, "r²SCAN": -49.7, "PBEsol": -12.7}, "core's_part_of_a_in_HSE06_MHz": 56.9, "axial_b_MHz": {"HSE06": -63.1, "DD-PBE0": -62.2, "r²SCAN": -56.3, "PBEsol": -38.2}, "principal_values_in_HSE06_MHz": [-153, 39.7, 32.4], "axis_of_b_in_HSE06": "0.50 0.68 -0.54", "quadrupole_coupling_eQVzz/h_MHz": {"HSE06": -13.9, "DD-PBE0": -13.7, "r²SCAN": -12.0, "PBEsol": -7.0}, "η_in_HSE06": 0.19}, {"nucleus": "¹⁷O", "count": 1, "place_Å": "1.36 1.45 2.15", "from_the_nearest_atom_with_the_most_spin_Å": 2.6, "neighbours": "3 Hf at 2.14 to 2.20 Å", "spin_on_each_atom": {"HSE06": 0.761, "DD-PBE0": 0.744, "r²SCAN": 0.669, "PBEsol": 0.536}, "spin_in_its_sphere_in_HSE06": {"s": 0.012, "p": 0.633}, "isotropic_a_MHz": {"HSE06": -25.2, "DD-PBE0": -23.3, "r²SCAN": -43.4, "PBEsol": -12.5}, "core's_part_of_a_in_HSE06_MHz": 50.5, "axial_b_MHz": {"HSE06": -59.1, "DD-PBE0": -58.0, "r²SCAN": -52.7, "PBEsol": -41.3}, "principal_values_in_HSE06_MHz": [-143, 34.2, 33.6], "axis_of_b_in_HSE06": "0.49 0.56 0.66", "quadrupole_coupling_eQVzz/h_MHz": {"HSE06": -12.5, "DD-PBE0": -12.2, "r²SCAN": -10.6, "PBEsol": -7.57}, "η_in_HSE06": 0.04}, {"nucleus": "¹⁷O", "count": 1, "place_Å": "0.73 -0.93 1.60", "from_the_nearest_atom_with_the_most_spin_Å": 3.07, "neighbours": "1 Al at 1.99 Å and 3 Hf at 2.20 to 2.55 Å", "spin_on_each_atom": {"HSE06": 0.084, "DD-PBE0": 0.087, "r²SCAN": 0.095, "PBEsol": 0.091}, "spin_in_its_sphere_in_HSE06": {"s": 0.003, "p": 0.074}, "isotropic_a_MHz": {"HSE06": -7.84, "DD-PBE0": -7.49, "r²SCAN": -9.13, "PBEsol": -4.62}, "core's_part_of_a_in_HSE06_MHz": 6.04, "axial_b_MHz": {"HSE06": -7.04, "DD-PBE0": -7.28, "r²SCAN": -7.66, "PBEsol": -6.83}, "principal_values_in_HSE06_MHz": [-21.9, -1.12, -0.47], "axis_of_b_in_HSE06": "0.24 0.94 0.24", "quadrupole_coupling_eQVzz/h_MHz": {"HSE06": -1.99, "DD-PBE0": -1.99, "r²SCAN": -1.86, "PBEsol": -1.58}, "η_in_HSE06": 0.81}, {"nucleus": "¹⁷O", "count": 1, "place_Å": "2.95 3.45 2.63", "from_the_nearest_atom_with_the_most_spin_Å": 4.65, "neighbours": "3 Hf at 2.05 to 2.15 Å", "spin_on_each_atom": {"HSE06": 0.085, "DD-PBE0": 0.09, "r²SCAN": 0.105, "PBEsol": 0.11}, "spin_in_its_sphere_in_HSE06": {"s": 0.002, "p": 0.076}, "isotropic_a_MHz": {"HSE06": -6.61, "DD-PBE0": -6.33, "r²SCAN": -8.86, "PBEsol": -4.52}, "core's_part_of_a_in_HSE06_MHz": 6.2, "axial_b_MHz": {"HSE06": -7.37, "DD-PBE0": -7.69, "r²SCAN": -8.68, "PBEsol": -8.43}, "principal_values_in_HSE06_MHz": [-21.4, 0.86, 0.66], "axis_of_b_in_HSE06": "0.65 0.76 -0.01", "quadrupole_coupling_eQVzz/h_MHz": {"HSE06": -0.79, "DD-PBE0": -0.87, "r²SCAN": -1.09, "PBEsol": -1.11}, "η_in_HSE06": 0.92}, {"nucleus": "¹⁷⁷Hf", "count": 1, "place_Å": "-0.40 2.45 3.00", "from_the_nearest_atom_with_the_most_spin_Å": 2.25, "neighbours": "7 O at 2.03 to 2.25 Å", "spin_on_each_atom": {"HSE06": -0.02, "DD-PBE0": -0.02, "r²SCAN": -0.021, "PBEsol": -0.016}, "spin_in_its_sphere_in_HSE06": {"s": -0.001, "p": -0.002, "d": -0.02}, "isotropic_a_MHz": {"HSE06": -15.0, "DD-PBE0": -14.6, "r²SCAN": -14.8, "PBEsol": -11.4}, "axial_b_MHz": {"HSE06": -0.54, "DD-PBE0": -0.53, "r²SCAN": -0.54, "PBEsol": -0.39}, "principal_values_in_HSE06_MHz": [-16.1, -15.0, -14.0]}, {"nucleus": "¹⁷O", "count": 1, "place_Å": "-1.57 0.91 3.59", "from_the_nearest_atom_with_the_most_spin_Å": 2.71, "neighbours": "3 Hf at 2.03 to 2.18 Å", "spin_on_each_atom": {"HSE06": 0.052, "DD-PBE0": 0.055, "r²SCAN": 0.071, "PBEsol": 0.087}, "spin_in_its_sphere_in_HSE06": {"s": 0.002, "p": 0.048}, "isotropic_a_MHz": {"HSE06": -5.64, "DD-PBE0": -5.49, "r²SCAN": -7.39, "PBEsol": -3.99}, "core's_part_of_a_in_HSE06_MHz": 3.86, "axial_b_MHz": {"HSE06": -4.41, "DD-PBE0": -4.66, "r²SCAN": -5.79, "PBEsol": -6.66}, "principal_values_in_HSE06_MHz": [-14.5, -1.5, -0.96], "axis_of_b_in_HSE06": "-0.24 0.10 0.96", "quadrupole_coupling_eQVzz/h_MHz": {"HSE06": 1.28, "DD-PBE0": 1.27, "r²SCAN": 1.23, "PBEsol": 1.16}, "η_in_HSE06": 0.99}, {"nucleus": "¹⁷⁷Hf", "count": 1, "place_Å": "1.84 -0.23 3.38", "from_the_nearest_atom_with_the_most_spin_Å": 4.08, "neighbours": "7 O at 2.01 to 2.29 Å", "spin_on_each_atom": {"HSE06": -0.013, "DD-PBE0": -0.013, "r²SCAN": -0.012, "PBEsol": -0.009}, "spin_in_its_sphere_in_HSE06": {"s": -0.001, "p": -0.001, "d": -0.012}, "isotropic_a_MHz": {"HSE06": -10.1, "DD-PBE0": -9.86, "r²SCAN": -9.55, "PBEsol": -7.29}, "axial_b_MHz": {"HSE06": 0.31, "DD-PBE0": 0.3, "r²SCAN": 0.22, "PBEsol": 0.05}, "principal_values_in_HSE06_MHz": [-10.7, -10.1, -9.48]}], "agreement_between_methods": {"about": "Each is against HSE06. The overlap is 1 − Σ|s − s′|/Σ(|s| + |s′|) over all atoms, and is 1 where their spins are the same. The counts and the mean are over the shells above that have a principal value of 5 MHz or more in HSE06, and the mean is of the changes' sizes, in the principal value whose axis lies nearest to that of HSE06's largest. DD-PBE0 has nearly HSE06's share of exact exchange in this host, so their agreement is little test.", "DD-PBE0": {"overlap_of_the_atoms'_spins": 0.99, "shells_with_the_same_sign_of_a": "8 of 8", "same_strongest_shell": true, "mean_change_in_the_largest_principal_value_percent": 2}, "r²SCAN": {"overlap_of_the_atoms'_spins": 0.91, "shells_with_the_same_sign_of_a": "8 of 8", "same_strongest_shell": true, "mean_change_in_the_largest_principal_value_percent": 11}, "PBEsol": {"overlap_of_the_atoms'_spins": 0.78, "shells_with_the_same_sign_of_a": "8 of 8", "same_strongest_shell": false, "mean_change_in_the_largest_principal_value_percent": 22}}, "host_crystal": {"space_group": "P2_1/c", "primitive_cell_Å": ["5.1136 0.0000 -0.0068", "0.0000 5.1816 0.0000", "-0.8647 0.0000 5.2237"], "supercell_matrix": [[-1, 2, -1], [1, 2, 1], [2, -1, -1]], "nearest_image_Å": 12.4}, "run_times": ["a rough start in PBEsol or PBEsol+U, an HSE06 relaxation, and the couplings in HSE06 and then in the three other methods, in VASP (144 atoms): 4,423 s on 16 vCPUs (Intel Xeon)."]}